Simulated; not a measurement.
{"formula": "Mn2GeO4", "space_group": "Pbam", "property": "dielectric response", "method": {"name": "r²SCAN+U (U = 1.7 eV on Mn) finite displacements for the vibrations and the Born charges, by forces and Berry phases, and HSE06 perturbation theory for the electronic permittivity, at 0 K, in its magnetic order", "program": "dft", "known_error": "In our tests of this method on magnetic insulators in which HSE06 gave a value, most of them with a U, the electronic permittivity was typically 5% from the measured one (12 crystals, whose mean errors reached 10%), and the static one typically 7% (15, many measured at room temperature, whose mean errors reached 21%)."}, "notes": ["The indices and the reflectance, at normal incidence, hold well below the gap and above the vibrations, and the polarisability is by Clausius and Mossotti's relation. A single permittivity is a mean over directions, and the single index and the reflectance follow from the mean electronic permittivity. The principal indices are listed lowest first, and the birefringence is their spread.", "Tensors have x along a and y in the plane of a and b, and a Born tensor is that of the atom at its site's listed position, with a row for each direction of the field. An element's sites are numbered in the structure's order.", "The listed frequencies are harmonic, at Γ and transverse, with each degenerate set given once. Stability away from Γ wasn't calculated.", "The remaining notes are on the crystal's structure and ground state.", "The measured crystal that matches it was made under high pressure, and may be only metastable at normal pressure.", "A real form can lie above another if it is made at high pressure or temperature. DFT can also misrank two forms, as r²SCAN puts rutile above anatase, and hcp Co above bcc.", "In our tests on oxides of divalent Mn or Ni, the gap in r²SCAN with a U was mostly too narrow, by up to 1.8 eV.", "r²SCAN+U can choose the wrong magnetic order, or give one to a crystal that really has none."], "caution": "Some of these results are doubtful; see the notes after them.", "values": {"static_permittivity": 14.9, "electronic_permittivity": 4.16, "ionic_permittivity": 10.7, "refractive_index": 2.04, "principal_refractive_indices": [2.019, 2.046, 2.051], "birefringence": 0.032, "reflectance_below_the_gap": 0.117, "electronic_polarisability_Å3_per_formula_unit": 8.85, "static_permittivity_tensor": [[14.4, 0, 0], [0, 15.8, 0], [0, 0, 14.5]], "electronic_permittivity_tensor": [[4.19, 0, 0], [0, 4.08, 0], [0, 0, 4.21]], "born_charges_e": [{"site": "Mn", "mean": 2.42, "tensor": [[2.77, 0.21, 0], [0.27, 2.37, 0], [0, 0, 2.13]]}, {"site": "Ge", "mean": 3.92, "tensor": [[3.38, -0.27, 0], [-0.25, 3.82, 0], [0, 0, 4.56]]}, {"site": "O1", "mean": -2.22, "tensor": [[-2.36, -0.18, 0], [-0.22, -2.05, 0], [0, 0, -2.26]]}, {"site": "O2", "mean": -2.16, "tensor": [[-2.1, -0.02, 0], [0.13, -2.23, 0], [0, 0, -2.15]]}], "infrared_active_frequencies_cm-1": [134, 158, 167, 189, 220, 253, 289, 332, 392, 425, 430, 457, 462, 520, 550, 607, 646], "permittivity_that_each_adds": [0.57, 0.01, 0.0, 0.25, 2.07, 1.74, 0.13, 3.43, 0.39, 0.64, 0.9, 0.0, 0.4, 0.01, 0.12, 0.08, 0.0], "other_optical_frequencies_cm-1": [117, 121, 125, 155, 159, 196, 209, 221, 273, 291, 310, 332, 353, 370, 395, 439, 449, 517, 532, 596, 670, 673], "highest_polar_longitudinal_frequency_cm-1": 682}, "measured": ["Measured: refractive index 2.04 (high-pressure form, orthorhombic, mean index)."], "structure": {"cell": {"a": 5.251, "b": 9.352, "c": 2.943}, "sites": [["Mn", "4g", 0.0609, 0.3235, 0], ["Ge", "2b", 0, 0, 0.5], ["O", "4g", 0.2302, 0.0431, 0], ["O", "4h", 0.1303, 0.8139, 0.5]], "relaxed_in": "r²SCAN+U (U = 1.7 eV on Mn)", "starting_structure": "a measured one from the Crystallography Open Database"}, "ground_state": {"method": "r²SCAN+U", "program": "dft", "energy_above_hull_meV_per_atom": 17, "magnetic_order": "antiferromagnetic"}, "notes_on_the_results": {"notes": ["Perturbation theory here doesn't take r²SCAN with spin, so the electronic permittivity is HSE06's, on the same structure. The field's k-mesh was a little too coarse. So HSE06's response is corrected by half of the change that PBEsol+U shows from that mesh to a converged one, since HSE06's electronic permittivity changed by about that share in our tests. Uncorrected, the mean electronic permittivity is 4.14.", "Of the 10.7 that the ions add to the mean permittivity, 3.43 comes from the vibration at 332 cm⁻¹ (kinetic energy 73% O and 18% Ge), 2.07 from that at 220 cm⁻¹ (51% Mn, 25% O and 24% Ge) and 1.74 from that at 253 cm⁻¹ (54% Mn, 26% Ge and 20% O). The lowest vibration that adds 0.1 or more is at 134 cm⁻¹ (44% Ge, 29% O and 27% Mn), and adds 0.57. The polar vibrations' mean frequency, weighted by what each adds and taken over inverse squares, is 263 cm⁻¹.", "The lowest optical vibration's kinetic energy is 69% Ge and 24% O, and the highest one's 100% O.", "The structure's symmetry forbids piezoelectricity.", "For comparison, the crystal was relaxed again and calculated wholly in PBEsol, with a U of 3.9 eV on Mn. Its volume there is 0.7% larger. That gives a mean electronic permittivity of 4.70 and a static one of 15.9, with the lowest vibration at 113 cm⁻¹. That relaxation, and any run in PBEsol with phonons or Berry phases, count in this record's times, but not in its values.", "The remaining notes are on the crystal's structure and ground state.", "The crystal lies 17 meV per atom above another structure of this formula, a measured one (COD 9000261) in space group Imma.", "In rougher runs, whose k-points may differ, another magnetic order has nearly the lowest one's energy, and a gap in r²SCAN+U that is about 0.7 eV wider."]}, "run_times": {"this_property": ["r²SCAN+U finite-difference Γ-point phonons with their ground state (28 atoms, 75 k-points, spin-polarised): 13 min on 16 vCPUs (AMD EPYC).", "r²SCAN+U single point with Berry-phase polarisation, 15 runs (28 atoms, 90 k-points, spin-polarised): 98 s to 4.7 min each on 16 vCPUs (AMD EPYC), summing to 46 min.", "HSE06 single point (28 atoms, 18 k-points, spin-polarised): 33 s on 16 vCPUs (AMD EPYC).", "HSE06 DFPT permittivity and Born charges with their ground state (28 atoms, 18 k-points, spin-polarised): 25 min on 32 vCPUs (AMD EPYC).", "PBEsol+U single point, 2 runs (28 atoms, spin-polarised): 22 s (144 k-points) and 26 s (36 k-points) on 4 vCPUs.", "PBEsol+U single point (28 atoms, 144 k-points, spin-polarised): 14 s on 16 vCPUs (AMD EPYC).", "PBEsol+U single point with band energies, 2 runs (28 atoms, 144 k-points, spin-polarised): 18 s (bands at 16 k-points) and 31 s (bands at 73 k-points) on 16 vCPUs (AMD EPYC).", "PBEsol+U single point with band energies (28 atoms, 144 k-points, bands at 73 k-points, spin-polarised): 4 s on one H100 GPU.", "PBEsol+U single point with band energies (28 atoms, 144 k-points, bands at 11 k-points, spin-polarised): 28 s on 4 vCPUs (Intel Xeon 6975P-C).", "PBEsol+U DFPT permittivity and Born charges with their ground state (28 atoms, 18 k-points, spin-polarised): 1.9 min on 16 vCPUs (AMD EPYC).", "PBEsol+U DFPT permittivity and Born charges with their ground state (28 atoms, 72 k-points, 144-point k-mesh for the field's response in a reduced basis, spin-polarised): 8.3 min on 32 vCPUs (AMD EPYC).", "PBEsol+U relaxation (28 atoms, 36 k-points, spin-polarised, 5 steps): 43 s on 4 vCPUs (Intel Xeon Platinum 8488C).", "PBEsol+U DFPT Γ-point phonons, permittivity and Born charges with their ground state (28 atoms, 72 k-points, 480-point k-mesh for the field's response in a reduced basis, spin-polarised): 27 min on 32 vCPUs (Intel Xeon).", "Together these used 49 vCPU-hours and 4 s of an H100."]}}